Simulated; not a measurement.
{"formula": "AcInPuO6", "space_group": "P-31c", "property": "effective masses", "method": {"name": "r²SCAN without spin–orbit coupling or phonons, as the bare bands' conductivity masses, averaged over each edge's carriers at 300 K", "program": "The DFT code and BoltzTraP2 26.3.1"}, "notes": ["A carrier's mass is the harmonic mean over directions.", "The distance to the next band is the least at one k-point, among the states within 0.1 eV of the edge.", "A density-of-states mass is that of one band with both spins which would hold as many carriers.", "The moments are held in their order, which a real crystal may have lost at 300 K. Another order, even of nearly the same energy, can halve or double a heavy mass.", "Values are capped at 50 mₑ. A heavier mass is only rough, and the interpolation's noise can make it far too light.", "In reality an actinide's 5f bands are much changed by spin–orbit coupling and by correlation, which are left out, so the figures for any edge that is made of them are only a rough guide.", "Coordinates of k are in the reciprocal axes of the conventional cell.", "The remaining notes are on the crystal's structure and ground state.", "A partly filled 5f shell has several states in r²SCAN, and a calculation can end in one that is up to 0.1 eV per atom above the lowest, with another gap and another ranking of the magnetic orders.", "r²SCAN puts the filled 5f levels of plutonium too high and the empty ones too low, so the real gap may be much wider than r²SCAN's, as it was by 1.5 to 2 eV in our tests of three dioxides.", "The ground state's two gaps alone don't show whether spin–orbit coupling has inverted the bands.", "With spin–orbit coupling a gap in r²SCAN is usually too narrow, unless the bands are inverted, so it needn't be nearer the real one than the gap without.", "r²SCAN can choose the wrong magnetic order, or give one to a crystal that really has none."], "caution": "Some of these results are doubtful; see the notes after them.", "structure": {"cell": {"a": 5.555, "c": 10.821}, "sites": [["In", "2c", "1/3", "2/3", 0.25], ["Ac", "2b", 0, 0, 0], ["Pu", "2d", "2/3", "1/3", 0.25], ["O", "12i", 0.015, 0.3697, 0.6424]], "relaxed_in": "r²SCAN", "starting_structure": "a calculated one from the Alexandria database"}, "values": {"electron_mass_mₑ": 23, "electron_masses_by_direction_mₑ": {"in the ab plane": 17, "along c": "over 50"}, "electron_density_of_states_mass_mₑ": 17, "effective_density_of_conduction_states_at_300_K_per_cm3": 1.8e+21, "conduction_bottom_at": "near k = (0.33, 0.3, 0.13)", "distance_to_the_next_conduction_band_of_its_spin_eV": 0.0, "distance_to_the_conduction_bottom_of_the_other_spin_eV": 0.66, "hole_mass_mₑ": 6.4, "hole_masses_by_direction_mₑ": {"in the ab plane": 5.1, "along c": 14}, "hole_density_of_states_mass_mₑ": 8.2, "effective_density_of_valence_states_at_300_K_per_cm3": 5.9e+20, "valence_top_at": "M", "distance_to_the_next_valence_band_of_its_spin_eV": 0.0, "distance_to_the_valence_top_of_the_other_spin_eV": 1.07}, "ground_state": {"method": "r²SCAN", "program": "dft", "energy_above_hull_meV_per_atom": 85, "magnetic_order": "ferromagnetic", "kind_of_order_is_decided_in_this_method": false}, "notes_on_the_results": {"notes": ["Spin–orbit coupling, which is left out, takes much of r²SCAN's gap, so the real masses may be far from these, and even several times lighter.", "Electrons, whose edge lies at a point near k = (0.33, 0.3, 0.13): 16.8 mₑ in the ab plane and 73 along c, with a harmonic mean of 22.6. Their density-of-states mass, that of one band with both spins which would hold as many carriers as all their valleys do, is 17.3 mₑ. Two bands of one spin meet at the edge, to within 5 meV. The other spin's edge lies about 0.66 eV higher.", "The gap of these bands, 0.87 eV, is well under HSE06's, 2.70, so their edges may be other states than the real ones, or have other shapes.", "The remaining notes are on the crystal's structure and ground state.", "The ground state's moments on plutonium are the spins alone, without the orbital moments that spin–orbit coupling brings. The real moments on plutonium, and their order, may be quite different, or they may vanish.", "The magnetic order is undecided, since the lowest states are too close to rank with confidence."], "on_the_method": {"known_error": "We have no test on magnets or on bands as narrow as its electrons' and holes', whose masses depend strongly on the functional, and whose real carriers often hop as small polarons."}}, "run_times": {"this_property": ["r²SCAN single point with band energies, 6 runs (18 atoms, 196 k-points, spin-polarised): from 25 s (bands at 1 k-point) to 1.7 min (bands at 320 k-points) on 16 vCPUs (Intel Xeon), summing to 6.5 min.", "BoltzTraP2, band interpolation and Boltzmann transport (18 atoms, 6 bands, 181 irreducible k-points): 5 s on 4 vCPUs (AMD EPYC).", "Together these used 1.7 vCPU-hours."]}}